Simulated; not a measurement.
{"formula": "Sr3Ni3Ga8", "space_group": "Immm", "property": "optical response and colour of a metal", "method": {"name": "r²SCAN", "program": "dft", "known_error": "In our tests on 21 metals, its reflectance near 633 nm missed the measured one by 4 percentage points in the median, but by 19 to 28 in copper, TiN and AuAl₂, and in an earlier test by 38 in VN."}, "notes": ["The spectrum is that of independent particles, without local fields or spin–orbit coupling. The free electrons' damping isn't calculated, but taken as 0.1 eV. The transitions between bands are smeared by 0.1 eV, and their lifetimes, which would smooth peaks and dips, are left out.", "A reflectance is a flat surface's at normal incidence, and the colour is that of its mirror reflection in daylight. They and ε are means over polarisations. The film is free-standing and has that mean ε, and the sunlight is AM1.5G. The sphere is far smaller than the wavelength, and a value for a range is a mean over photon energy.", "The lowest plasmon is taken as the first energy at which ε₁ rises through zero with an ε₂ under 2, or under 5 if that zero is sharp. The strongest peak of energy loss can lie far higher. Over 8 eV ε₁ often grazes zero, so the plasmon can be many eV wide, and another zero could have counted. Its energy hasn't been tested against measurement."], "values": {"unscreened_plasma_energy_of_free_electrons_eV": 3.37, "least_unscreened_plasma_energy_over_polarisations_eV": 3.01, "polarisation_of_plasmon_and_onset": "along a", "lowest_plasmon_eV": 13.06, "interband_onset_eV": null, "reflectance_percent": {"450 nm": 50, "550 nm": 53, "633 nm": 57, "650 nm": 57}, "permittivity_at_633_nm": {"ε1": -3.1, "ε2": 21}, "interband_ε2": {"0.5 eV": 51, "0.75 eV": 38, "1 eV": 37, "1.25 eV": 30, "1.5 eV": 24, "2 eV": 20, "3 eV": 14, "5 eV": 6.3}, "plasmonic_quality_−ε1/ε2_at_633_nm": 0.14, "colour_CIELAB": {"L*": 78, "a*": 1, "b*": 4, "C*": 4}, "sunlight_absorbed_by_an_opaque_piece_percent": 42, "daylight_through_a_10_nm_film_percent": 25, "width_of_hyperbolic_range_eV": 0.0, "absorption_of_a_small_sphere_in_water_um2_per_um3": {"400 to 700 nm": 17, "700 to 1350 nm": 5.3}, "mean_interband_ε2_from_800_to_2500_nm": 35}, "structure": {"cell": {"a": 4.23, "b": 10.417, "c": 12.285}, "sites": [["Sr", "2a", 0, 0, 0], ["Sr", "4i", 0, 0, 0.3175], ["Ni", "2d", 0.5, 0, 0.5], ["Ni", "4h", 0, 0.2305, 0.5], ["Ga", "8l", 0, 0.2956, 0.1086], ["Ga", "8l", 0, 0.3382, 0.3273]], "relaxed_in": "r²SCAN", "starting_structure": "a calculated one from the Alexandria database"}, "ground_state": {"method": "r²SCAN", "program": "dft", "energy_above_hull_meV_per_atom": 120, "magnetic_order": "none"}, "notes_on_the_results": {"notes": ["The free electrons' plasma energy is 3.37 eV (3.8 along a, 3.2 along b and 3.0 along c). The plasmon is given for light polarised along a, where the crystal conducts best. That polarisation's ε₁ first rises through zero at 1.15 eV, but with an ε₂ of 24 that is too damped to count as a plasmon. The lowest zero that is sharp, or has little loss, is the plasmon at 13.06 eV.", "For light polarised along a, the ε₂ of the transitions between bands is already over 1 at 0.3 eV, the lowest energy that is looked at, so no onset is given. A clear window, in which it stays under 1 just above the plasmon, is looked for only where the plasmon lies under 5 eV.", "At 633 nm, by axis, ε is 0.40 + 20i along a, −4.3 + 15i along b and −5.3 + 29i along c. Depending on the polarisation, it reflects 53% along a, 56% along b and 63% along c, a contrast of 10 points.", "The absorption of a small sphere of it in water has no strong, clear peak between 0.5 and 5 eV, but rises to 82 μm² per μm³ by 5 eV. The sphere's plasmon needs ε₁ near −3.5 and a small ε₂.", "From 2.18 eV to 3.69 eV, ε₁ is negative for one polarisation and positive for another, and that is the widest of several such stretches. But to count as hyperbolic it has to be larger in size than ε₂ in both, and no such range is 0.05 eV wide. Within that stretch it comes nearest at 3.52 eV, where ε is −1.5 + 12i along a, 0.97 + 9.9i along b and −7.1 + 12i along c."]}, "run_times": {"this_property": ["r²SCAN single point with independent-particle optics (14 atoms, 288 k-points, 144-point k-mesh for the optics, 205 bands, k·p interpolation between the k-points): 90 s on 16 vCPUs (Intel Xeon)."]}}